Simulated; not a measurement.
{"formula": "AgInTe2", "space_group": "I-42d", "property": "relaxed structure and ground state", "method": {"name": "rev-vdW-DF2", "program": "VASP 6.6.1", "in_general": "The crystal is relaxed with density functional theory in VASP, a plane-wave PAW code, using rev-vdW-DF2, a nonlocal van der Waals functional, with spin. DFT starts from a learned potential's guess (PET-MAD or PET-OMat) where that lies near the starting structure, and from the starting structure too where the guess goes far. A few collinear magnetic orders are tried wherever a moment survives, and the relaxation keeps the starting symmetry unless such an order lowers it. All this is at 0 K, for perfectly ordered crystals, without zero-point energy, spin–orbit coupling or a Hubbard U. VASP gives the energies, forces and stresses, and our own optimiser moves the atoms and the cell, with the stress corrected for the finite cutoff."}, "values": {"volume_Å3_per_atom": 34.16, "density_g_per_cm3": 5.81, "formation_energy_eV_per_atom": -0.211, "band_gap_eV": 0.0, "magnetic_order": "none"}, "structure": {"cell": {"a": 6.511, "c": 12.895}, "sites": [["Ag", "4a", 0, 0, 0], ["In", "4b", 0, 0, 0.5], ["Te", "8d", 0.2426, 0.25, 0.125]], "relaxed_in": "rev-vdW-DF2", "starting_structure": "a measured one from the Crystallography Open Database", "before_relaxation": {"space_group": "I-42d", "cell": {"a": 6.467, "c": 12.633}, "sites": [["Ag", "4a", 0, 0, 0], ["In", "4b", 0, 0, 0.5], ["Te", "8d", 0.2618, 0.25, 0.125]]}}, "measured": ["Measured at an unlisted temperature: a = 6.467 Å and c = 12.633 Å (Kasiviswanathan et al., Journal of Materials Science Letters, 1986; COD 1509412). The relaxed volume is 3.5% larger. In the measured cell, the relaxed fractional coordinates put every atom within 0.13 Å of its measured place."], "notes_on_the_results": {"notes": ["Relaxed AgInTe₂: space group I-42d, 8 atoms in the primitive cell, 34.16 Å³ per atom, 5.81 g/cm³", "Neighbours: Ag has 4 Te at 2.78 Å [AgTe₄ tetrahedron]. In has 4 Te at 2.84 Å [InTe₄ tetrahedron]. Te has 2 Ag at 2.78 Å and 2 In at 2.84 Å.", "Formation energy: −0.211 eV per atom, from fcc Ag (space group Fm-3m), tetragonal In (space group I4/mmm) and trigonal Te (space group P3_121).", "Magnetism: no moments. No lower state came from starting with parallel spins.", "Band gap (rev-vdW-DF2): none, or under 0.05 eV, as the valence and conduction bands touch or nearly do. They are at most 0.01 eV apart, and the search goes no further. The density of states at the Fermi level, averaged over about 0.1 eV, is under 0.02 per eV per atom."]}, "run_times": {"this_calculation": ["VASP, rev-vdW-DF2 single point, 4 runs (8 atoms): from 37 s (5×5×5 k-mesh, light settings) to 2.3 min (200 k-points) on 16 vCPUs, summing to 4.9 min.", "The learned potential PET-OMat, finite-difference Hessian to precondition DFT's relaxation (8 atoms): 12 s on 4 vCPUs (Intel Xeon).", "VASP, rev-vdW-DF2 relaxation (8 atoms, 75 k-points, 3 steps): 3.0 min on 16 vCPUs (Intel Xeon).", "VASP, rev-vdW-DF2 single point with band energies (8 atoms, 200 k-points, bands at 225 k-points): 6.5 min on 16 vCPUs (AMD EPYC).", "Together these used 3.9 vCPU-hours."]}}